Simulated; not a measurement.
{"material": "amorphous SiO₂/largely crystalline HfO₂ with an oxide layer of 75% Dy and 25% La", "family": "dipole layers between amorphous silica and largely crystalline hafnia", "design": {"dopant": "La", "codopant": "Dy", "share": 75}, "added_cations_1e14_per_cm2": {"Dy": 5.44, "La": 1.81}, "method": "Learned potentials made this structure. NEP89 quenched the two films, and PET-MAD relaxed them, and then, with every mass set to 25 u, melted the middle of the stack at 5000 K, held it at 3200 K for 4.5 ps, cooled it to 1400 K in 9 ps and then to 100 K, and relaxed it. r²SCAN in our DFT code at 500 eV (PAW, Γ point, dipole correction) then relaxed it for up to 12 steps, towards 0.12 eV/Å. Atoms tagged 0 stayed where the potentials put them, and those tagged 2 moved as one body. The undoped stacks' and crystalline oxides' values were calculated beforehand in our DFT code, with the same PAW files. A threshold shift is the vacuum step of a blank, which is the same stack with a layer of HfO₂, less this stack's. The learned potential is poor for open 4f shells, so it melted Y in place of Dy, and only the DFT relaxation tells the two apart. There Dy is trivalent, with its 4f electrons held in the core, so their levels are left out of the gap.", "check_against_measurements": "This method missed its check: for six elements, differences between mean shifts were 0.32 V off, where 0.25 was allowed and predicting no change gives 0.44. That supports a large change's direction, and not its size. The other quantities are unchecked. Measured with Dy alone, in other stacks: about −0.25 V from a 1 nm cap, of which an unknown share reached the interface (Van Elshocht et al., Journal of Vacuum Science and Technology B 27, 209, 2009).", "limits": "There is no silicon channel, gate metal or fixed charge, and the layer was put at the interface by hand. The potentials have no explicit long-range electrostatics. PET-MAD's energies favour large dipoles more than r²SCAN's do, so it probably exaggerates differences between layers. The slab's free faces can set its gap. The melt's height is fixed by an assumed volume for each oxide, which the added thickness mostly repeats.", "note": "This is one small glass. Its step scatters from glass to glass by 0.6 to 1.2 V, depending on the layer, so only the mean of many is a prediction. A state's shares are as our DFT code divides it among the atoms, and another division would give other shares.", "caution": "Some of these results are doubtful; see the notes after them.", "zero_of_the_shifts": "The blank only adds HfO₂ to HfO₂, which should shift nothing, yet its vacuum step lies 0.26 ± 0.05 V from that of the stack with no layer, for an unknown cause. So the zero of these shifts is unsure by about that much, and those from the blank were mostly more negative than the measured ones.", "threshold_shift_of_all_cells_V": {"mean": -0.403, "standard_error": 0.076, "cells": 128, "mean_from_the_stack_with_no_layer": -0.138}, "r2SCAN": {"vacuum_step_hafnia_less_silica_eV": -0.328, "slab_gap_eV": 4.35, "highest_filled_state_shares": {"O": 0.95, "Si": 0.0, "Hf": 0.04, "Dy": 0.0, "La": 0.0}, "lowest_empty_state_shares": {"O": 0.67, "Si": 0.21, "Hf": 0.02, "Dy": 0.08, "La": 0.01}, "threshold_shift_V": -1.526, "largest_force_left_eV_per_angstrom": 0.072, "dopants": {"Dy": {"effective_coordination_number": 4.64, "oxygen_bond_angstrom": 2.225, "share_of_its_oxygens_on_Si": 0.68, "share_of_its_oxygens_on_Hf": 0.36}, "La": {"effective_coordination_number": 6.37, "oxygen_bond_angstrom": 2.45, "share_of_its_oxygens_on_Si": 0.5, "share_of_its_oxygens_on_Hf": 0.71}}, "Si_O_Si_bridges": 39, "oxygens_on_one_Si": 18, "O_O_bonds": 0}, "structure_from_the_learned_potentials": {"cell_angstrom": [10.5, 10.5, 29.0], "elements": "O O O O O O O O O O Si O O Si O Si O Si Si Si O O Si O Si Si O O O O O O O O O Si Si Si Si O O O O Si Si Si Si O O O O O O Si O Si Si Si O Si Si O O O Si O O O O O O O Hf O O Hf O O O Hf Hf O Hf O Hf Hf Hf Hf O Hf O O Hf O O O Hf Hf Hf O O O O O O O O O O O O Hf Hf O Hf Hf O O O Hf O O Hf O O O O O Hf O O O O O O Hf O O Hf O O O O Hf O Dy O La O O Dy La O Dy Dy O O Dy O O O O O Dy", "tags": "00000010100110011001011100111000000101111111001101010010101110101011111111121122221111221121212211222221111222121122121111112121212212212211222211111111111111111111", "positions_angstrom": [[5.554, 1.892, 6.068], [6.562, 4.452, 5.56], [10.26, 9.547, 7.505], [0.335, 1.472, 8.624], [4.855, 10.169, 7.432], [3.696, 0.195, 5.092], [9.174, 2.318, 11.432], [0.95, 10.071, 5.179], [0.462, 8.624, 12.027], [6.982, 8.707, 7.533], [5.445, 3.518, 6.362], [3.212, 1.613, 18.406], [3.252, 1.343, 12.101], [2.313, 3.588, 5.996], [0.058, 5.784, 7.771], [4.262, 6.267, 9.167], [1.868, 5.64, 12.646], [0.138, 5.9, 6.156], [1.889, 1.726, 8.228], [2.468, 0.293, 16.409], [4.656, 7.613, 8.338], [2.904, 5.823, 8.307], [5.033, 10.347, 14.834], [7.705, 3.832, 9.826], [2.177, 0.62, 5.552], [10.296, 10.442, 8.834], [6.947, 3.308, 12.422], [1.176, 2.671, 11.18], [6.982, 1.313, 10.601], [8.821, 9.131, 5.475], [3.919, 3.954, 5.904], [5.776, 3.847, 7.952], [0.394, 7.495, 5.807], [2.238, 0.575, 7.16], [6.264, 9.827, 5.292], [5.586, 6.234, 14.47], [7.304, 8.705, 5.92], [2.759, 2.358, 10.999], [1.327, 6.023, 8.847], [9.071, 9.863, 14.515], [8.791, 10.278, 9.486], [5.752, 5.673, 9.507], [2.856, 8.916, 11.267], [2.541, 5.213, 11.236], [7.601, 5.665, 6.002], [6.919, 4.729, 8.756], [7.453, 10.278, 10.416], [5.61, 7.219, 13.192], [7.612, 5.646, 7.625], [3.618, 6.388, 10.702], [9.173, 5.46, 5.556], [7.553, 9.328, 11.731], [2.057, 3.175, 7.543], [10.387, 9.056, 5.963], [0.898, 9.975, 9.908], [5.102, 0.3, 5.948], [0.012, 2.588, 12.268], [5.566, 8.991, 8.298], [1.297, 5.09, 10.164], [1.376, 8.63, 10.662], [7.635, 2.75, 11.121], [7.103, 7.134, 5.465], [0.385, 1.36, 13.269], [1.957, 2.213, 5.129], [0.67, 5.272, 13.743], [1.336, 4.87, 5.646], [6.033, 9.502, 9.786], [10.376, 3.946, 13.166], [3.417, 3.855, 11.155], [1.185, 7.513, 9.502], [2.899, 1.742, 9.492], [5.741, 9.135, 15.655], [4.788, 2.859, 18.363], [1.373, 1.65, 20.253], [8.462, 6.886, 20.248], [1.398, 7.19, 22.376], [8.2, 3.955, 16.455], [10.322, 4.079, 18.104], [8.397, 5.824, 23.852], [10.148, 4.525, 23.481], [4.9, 1.941, 22.379], [4.9, 5.822, 23.848], [10.115, 5.41, 19.708], [8.358, 9.626, 20.078], [1.4, 2.84, 18.574], [8.44, 8.224, 18.56], [6.646, 9.774, 23.478], [6.65, 4.528, 23.479], [1.414, 4.381, 20.032], [6.685, 0.42, 19.73], [6.646, 8.301, 22.086], [4.921, 1.658, 20.289], [1.397, 1.939, 22.38], [1.347, 6.907, 20.208], [1.396, 8.63, 23.901], [8.396, 0.572, 23.855], [7.612, 9.992, 15.961], [10.104, 0.27, 19.82], [10.146, 9.776, 23.479], [3.148, 3.051, 22.094], [10.148, 3.051, 22.093], [8.394, 8.631, 23.898], [4.901, 3.381, 23.905], [1.491, 9.585, 20.02], [4.985, 3.398, 16.485], [4.838, 6.862, 20.213], [3.959, 0.57, 15.823], [4.894, 0.572, 23.851], [10.148, 8.301, 22.089], [3.148, 8.302, 22.089], [8.44, 1.655, 20.186], [8.397, 7.189, 22.373], [3.122, 5.59, 19.696], [1.34, 4.96, 15.165], [4.897, 7.19, 22.374], [3.149, 4.525, 23.481], [7.04, 9.727, 17.969], [1.398, 5.82, 23.849], [7.141, 5.903, 14.851], [6.637, 5.699, 19.824], [10.21, 1.591, 18.298], [2.872, 6.89, 18.119], [1.285, 8.175, 18.596], [6.334, 0.787, 14.659], [8.398, 3.382, 23.905], [8.417, 8.13, 16.438], [10.145, 5.772, 21.893], [4.666, 6.693, 15.774], [8.398, 1.939, 22.38], [2.974, 4.173, 18.064], [1.397, 3.379, 23.908], [3.14, 0.523, 21.894], [8.203, 4.406, 19.455], [3.148, 5.774, 21.894], [10.143, 0.523, 21.895], [3.219, 0.238, 19.846], [4.897, 8.63, 23.902], [6.645, 0.524, 21.894], [8.557, 2.81, 18.062], [4.892, 9.722, 19.536], [1.394, 0.571, 23.853], [6.649, 5.774, 21.891], [6.65, 3.052, 22.091], [3.146, 9.777, 23.479], [8.459, 1.267, 16.411], [10.35, 1.036, 15.358], [1.617, 1.693, 16.564], [6.609, 3.273, 14.73], [4.841, 4.798, 14.175], [6.628, 1.979, 18.332], [5.004, 8.61, 11.836], [4.939, 8.148, 17.699], [4.277, 9.79, 13.522], [2.118, 10.305, 12.99], [9.103, 8.333, 13.084], [2.586, 9.664, 17.626], [10.021, 6.431, 13.989], [3.412, 4.89, 15.94], [10.118, 6.802, 18.175], [5.034, 4.455, 19.542], [10.158, 9.376, 18.247], [6.859, 6.837, 18.212], [1.604, 10.101, 15.18], [8.937, 5.99, 16.066]]}, "structure_after_r2SCAN": {"cell_angstrom": [10.5, 10.5, 29.0], "elements": "O O O O O O O O O O Si O O Si O Si O Si Si Si O O Si O Si Si O O O O O O O O O Si Si Si Si O O O O Si Si Si Si O O O O O O Si O Si Si Si O Si Si O O O Si O O O O O O O Hf O O Hf O O O Hf Hf O Hf O Hf Hf Hf Hf O Hf O O Hf O O O Hf Hf Hf O O O O O O O O O O O O Hf Hf O Hf Hf O O O Hf O O Hf O O O O O Hf O O O O O O Hf O O Hf O O O O Hf O Dy O La O O Dy La O Dy Dy O O Dy O O O O O Dy", "tags": "00000010100110011001011100111000000101111111001101010010101110101011111111121122221111221121212211222221111222121122121111112121212212212211222211111111111111111111", "positions_angstrom": [[5.554, 1.892, 6.068], [6.562, 4.452, 5.56], [10.26, 9.547, 7.505], [0.335, 1.472, 8.624], [4.855, 10.169, 7.432], [3.696, 0.195, 5.092], [9.229, 2.262, 11.359], [0.95, 10.071, 5.179], [0.487, 8.501, 11.941], [6.982, 8.707, 7.533], [5.445, 3.518, 6.362], [3.353, 1.34, 18.156], [3.308, 1.326, 12.083], [2.313, 3.588, 5.996], [0.058, 5.784, 7.771], [4.273, 6.248, 9.139], [1.936, 5.58, 12.614], [0.138, 5.9, 6.156], [1.889, 1.726, 8.228], [2.628, 0.146, 16.254], [4.656, 7.613, 8.338], [2.928, 5.79, 8.275], [5.134, 10.175, 14.627], [7.756, 3.81, 9.758], [2.177, 0.62, 5.552], [10.296, 10.442, 8.834], [7.015, 3.323, 12.313], [1.23, 2.627, 11.131], [7.009, 1.288, 10.562], [8.821, 9.131, 5.475], [3.919, 3.954, 5.904], [5.776, 3.847, 7.952], [0.394, 7.495, 5.807], [2.238, 0.575, 7.16], [6.264, 9.827, 5.292], [5.663, 6.034, 14.274], [7.304, 8.705, 5.92], [2.814, 2.322, 10.967], [1.35, 6.004, 8.816], [9.198, 9.73, 14.368], [8.79, 10.266, 9.454], [5.77, 5.682, 9.501], [2.878, 8.87, 11.154], [2.581, 5.171, 11.198], [7.601, 5.665, 6.002], [6.919, 4.729, 8.756], [7.471, 10.246, 10.409], [5.733, 7.052, 13.024], [7.612, 5.646, 7.625], [3.643, 6.367, 10.673], [9.173, 5.46, 5.556], [7.589, 9.247, 11.674], [2.057, 3.175, 7.543], [10.387, 9.056, 5.963], [0.898, 9.962, 9.898], [5.102, 0.3, 5.948], [0.064, 2.503, 12.213], [5.566, 8.991, 8.298], [1.316, 5.094, 10.144], [1.391, 8.587, 10.587], [7.697, 2.717, 11.045], [7.103, 7.134, 5.465], [0.436, 1.268, 13.198], [1.957, 2.213, 5.129], [0.736, 5.175, 13.688], [1.336, 4.87, 5.646], [6.038, 9.496, 9.771], [10.445, 3.857, 13.108], [3.461, 3.826, 11.071], [1.214, 7.514, 9.391], [2.935, 1.706, 9.457], [5.824, 8.96, 15.452], [4.911, 2.621, 18.152], [1.505, 1.386, 20.003], [8.599, 6.648, 20.009], [1.542, 6.919, 22.133], [8.308, 3.729, 16.287], [10.44, 3.819, 17.925], [8.542, 5.553, 23.609], [10.292, 4.254, 23.238], [5.045, 1.67, 22.136], [5.045, 5.55, 23.605], [10.252, 5.17, 19.482], [8.509, 9.384, 19.841], [1.53, 2.607, 18.355], [8.581, 7.994, 18.325], [6.79, 9.503, 23.235], [6.795, 4.257, 23.236], [1.548, 4.136, 19.826], [6.809, 0.172, 19.505], [6.791, 8.03, 21.843], [5.04, 1.406, 20.054], [1.541, 1.668, 22.137], [1.485, 6.657, 19.952], [1.541, 8.359, 23.658], [8.54, 0.301, 23.612], [7.693, 9.808, 15.76], [10.254, 0.019, 19.568], [10.29, 9.504, 23.236], [3.293, 2.78, 21.852], [10.292, 2.78, 21.85], [8.539, 8.36, 23.655], [5.046, 3.11, 23.662], [1.632, 9.314, 19.776], [5.08, 3.227, 16.302], [4.983, 6.622, 19.951], [4.095, 0.437, 15.617], [5.039, 0.301, 23.608], [10.292, 8.03, 21.846], [3.292, 8.031, 21.846], [8.599, 1.406, 19.931], [8.542, 6.918, 22.131], [3.259, 5.34, 19.472], [1.405, 4.87, 15.105], [5.041, 6.918, 22.131], [3.293, 4.254, 23.238], [7.154, 9.491, 17.762], [1.543, 5.549, 23.606], [7.197, 5.667, 14.682], [6.782, 5.451, 19.583], [10.352, 1.315, 17.998], [3.01, 6.616, 17.856], [1.43, 7.922, 18.34], [6.441, 0.592, 14.405], [8.543, 3.111, 23.662], [8.515, 7.947, 16.194], [10.29, 5.501, 21.65], [4.76, 6.528, 15.573], [8.542, 1.668, 22.138], [3.108, 3.92, 17.892], [1.542, 3.108, 23.665], [3.285, 0.252, 21.651], [8.331, 4.162, 19.262], [3.292, 5.503, 21.652], [10.288, 0.252, 21.652], [3.355, -0.024, 19.608], [5.042, 8.358, 23.659], [6.789, 0.252, 21.652], [8.677, 2.563, 17.872], [5.034, 9.469, 19.342], [1.539, 0.3, 23.61], [6.794, 5.502, 21.648], [6.795, 2.781, 21.848], [3.291, 9.506, 23.236], [8.502, 1.071, 16.239], [10.449, 0.869, 15.304], [1.79, 1.568, 16.352], [6.678, 3.086, 14.589], [4.868, 4.63, 13.993], [6.743, 1.743, 18.139], [5.019, 8.424, 11.694], [5.088, 7.903, 17.503], [4.328, 9.629, 13.34], [2.173, 10.227, 12.89], [9.137, 8.178, 12.99], [2.751, 9.45, 17.415], [10.075, 6.314, 13.898], [3.499, 4.747, 15.801], [10.242, 6.558, 17.929], [5.181, 4.212, 19.324], [10.304, 9.126, 18.0], [7.038, 6.561, 17.94], [1.72, 9.949, 15.052], [8.975, 5.788, 15.904]]}, "notes_on_the_results": {"known_limit": "Where our DFT code holds a lanthanide's 4f shell in the core, it uses pslibrary's PAW files with an added f projector. That projector was set by agreement with VASP, so a repeat in VASP isn't wholly independent. "}, "run_times": ["melt and quench of 2 cells with the learned potential PET-MAD, 64 runs (164 atoms): 2,496 to 7,906 s each on 4 vCPUs (AMD EPYC, Intel Xeon).", "r²SCAN relaxation in our DFT code, 128 runs (164 atoms): 144 to 1,318 s each on 16 vCPUs (AMD EPYC, Intel Xeon).", "HSE06 single point in our DFT code, 4 runs (164 atoms): 440 to 667 s each on 16 vCPUs (AMD EPYC)."]}